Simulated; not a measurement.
{"formula": "InGaAlSb3", "space_group": "Imm2", "property": "phonon spectrum", "method": {"name": "harmonic phonons by finite displacements in r²SCAN+rVV10", "program": "The DFT code for the forces and phonopy 4.13 for the dynamical matrices, with our own scripts for the force constants, their interpolation and the sums", "known_error": "In our tests of r²SCAN on insulators without moments, the highest optical frequency at Γ, without any longitudinal shift, was typically 1.3% from the measured one (91 crystals) and the entropy at 298 K 1.2% (62), with nine in ten within about 6 and 4%, but one soft polar mode was 30% too low. Those tests had phonopy's usual interpolation, and not this one, which hasn't been tested against measurement. It's least sure for the softest sound waves, which it can make too stiff or too soft, and so for the displacements, above all in layers, chains or molecules."}, "notes": ["The force constants are from frozen waves at 12 distinct wavevectors, on a superlattice that is at least 12 Å across.", "The LO–TO splitting is from Born charges and ε∞ found by perturbation theory with r²SCAN.", "The optical frequencies at Γ are without the shift of the longitudinal modes.", "The sums over the modes are given whether or not the crystal survives to each temperature, and leave out anharmonicity and thermal expansion.", "An instability between the calculated wavevectors could be missed, as could a weak one to a uniform strain.", "The Debye temperature is that of a Debye spectrum with the same mean frequency, and can lie far from the usual one, which rests on the sound waves.", "Wavevectors q are in the reciprocal axes of the conventional cell.", "The values leave out spin–orbit coupling.", "The remaining notes are on the crystal's structure and ground state.", "Without spin–orbit coupling, a narrow gap in r²SCAN+rVV10 of a compound of Sb, Te, Hg or Tl can be too wide as well as too narrow.", "With spin–orbit coupling a gap in r²SCAN+rVV10 is usually too narrow, so it needn't be nearer the real one than the gap without."], "structure": {"cell": {"a": 4.417, "b": 4.424, "c": 18.834}, "sites": [["In", "2a", 0, 0, 0], ["Ga", "2a", 0, 0, 0.3305], ["Al", "2a", 0, 0, 0.6705], ["Sb", "2b", 0, 0.5, 0.2509], ["Sb", "2b", 0, 0.5, 0.5911], ["Sb", "2b", 0, 0.5, 0.9095]], "relaxed_in": "r²SCAN+rVV10", "starting_structure": "a calculated one from the Materials Project"}, "values": {"has_imaginary_modes": false, "highest_frequency_cm-1": 329, "optical_frequencies_at_gamma_cm-1": [45, 46, 60, 62, 120, 131, 177, 182, 188, 203, 207, 215, 301, 304, 324], "highest_longitudinal_frequency_at_gamma_cm-1": 329, "frequencies_at_zone_boundary_cm-1": {"q = (0, 0, 1)": [34, 36, 39, 42, 56, 59, 64, 72, 154, 177, 182, 187, 202, 206, 219, 299, 302, 329], "q = (0, 1/2, 1/2)": [36, 41, 46, 60, 60, 74, 120, 131, 147, 170, 178, 189, 194, 207, 208, 304, 304, 309], "q = (1/2, 0, 1/2)": [37, 41, 50, 54, 62, 70, 120, 132, 148, 171, 183, 185, 199, 204, 206, 302, 305, 305], "q = (1/2, 1/2, 0)": [47, 51, 65, 66, 79, 83, 139, 143, 154, 163, 171, 192, 194, 198, 199, 283, 303, 309]}, "dispersion_cm-1": {"(ζ, 0, 0)": {"ζ = 0": [0, 0, 0, 45, 46, 60, 62, 120, 131, 179, 182, 188, 203, 212, 215, 304, 307, 324], "ζ = 1/4*": [33, 46, 46, 57, 61, 71, 81, 124, 134, 178, 183, 184, 204, 204, 209, 305, 305, 307], "ζ = 1/2": [38, 48, 49, 52, 54, 75, 118, 139, 143, 171, 183, 185, 199, 204, 206, 302, 305, 305], "ζ = 3/4*": [37, 39, 43, 44, 58, 77, 103, 108, 141, 173, 182, 186, 203, 204, 208, 303, 304, 308], "ζ = 1": [34, 36, 39, 42, 56, 59, 64, 72, 154, 177, 182, 187, 202, 206, 219, 299, 302, 329]}, "(0, ζ, 0)": {"ζ = 0": [0, 0, 0, 45, 47, 60, 62, 120, 131, 177, 183, 188, 207, 207, 215, 301, 310, 324], "ζ = 1/4*": [33, 44, 46, 60, 61, 74, 79, 124, 132, 178, 178, 186, 204, 206, 208, 302, 308, 310], "ζ = 1/2": [37, 46, 48, 52, 60, 77, 117, 139, 142, 170, 178, 189, 194, 207, 208, 304, 304, 308], "ζ = 3/4*": [37, 40, 41, 42, 61, 79, 99, 108, 141, 173, 178, 189, 203, 207, 207, 301, 307, 309], "ζ = 1": [34, 36, 39, 42, 56, 59, 64, 72, 154, 177, 182, 187, 202, 206, 219, 299, 302, 329]}, "(0, 0, ζ)": {"ζ = 0": [0, 0, 0, 45, 46, 60, 62, 120, 131, 177, 182, 191, 203, 207, 219, 301, 304, 329], "ζ = 1/4*": [12, 12, 17, 45, 46, 59, 62, 112, 138, 177, 182, 191, 203, 207, 219, 301, 304, 329], "ζ = 1/2": [22, 22, 34, 44, 45, 58, 61, 99, 146, 177, 182, 189, 202, 207, 219, 300, 303, 329], "ζ = 3/4*": [30, 31, 42, 44, 51, 57, 59, 84, 152, 177, 182, 188, 202, 206, 219, 299, 303, 329], "ζ = 1": [34, 36, 39, 42, 56, 59, 64, 72, 154, 177, 182, 187, 202, 206, 219, 299, 302, 329]}}, "density_of_states": {"bin_width_cm-1": 20, "percent_of_modes": [0, 3, 17, 11, 4, 3, 9, 2, 9, 12, 12, 0, 0, 0, 3, 13, 0]}, "mean_frequency_cm-1": 154, "mean_frequency_by_element_cm-1": {"In": 120, "Ga": 157, "Al": 273, "Sb": 124}, "debye_temperature_of_the_mean_frequency_K": 295, "widest_gap_cm-1": 63, "branch_groups": [{"branches": 9, "range_cm-1": [0, 154], "kinetic_energy_percent": {"Sb": 68, "In": 17, "Ga": 11}}, {"branches": 6, "range_cm-1": [162, 219], "kinetic_energy_percent": {"Sb": 42, "Ga": 33, "In": 25}}, {"branches": 3, "range_cm-1": [282, 329], "kinetic_energy_percent": {"Al": 87, "Sb": 13}}], "zero_point_energy_meV_per_atom": 28.6, "vibrational_free_energy_meV_per_atom": {"50 K": 27, "100 K": 22, "200 K": -1, "298 K": -36, "600 K": -184, "1000 K": -439}, "vibrational_entropy_J_per_K_mol_atoms": {"50 K": 6.2, "100 K": 15.2, "200 K": 28.8, "298 K": 37.9, "600 K": 54.8, "1000 K": 67.5}, "isochoric_heat_capacity_J_per_K_mol_atoms": {"50 K": 9.3, "100 K": 16.7, "200 K": 22.0, "298 K": 23.5, "600 K": 24.6, "1000 K": 24.8}, "isochoric_specific_heat_at_298_K_J_per_g_K": 0.245, "mean_on_site_force_constant_N_per_m": {"In": 124, "Ga": 118, "Al": 128, "Sb": 143}, "rms_displacement_along_one_axis_at_298_K_Å": {"In": 0.117, "Ga": 0.11, "Al": 0.108, "Sb": 0.103}, "rms_displacement_along_one_axis_at_0_K_Å": {"In": 0.042, "Ga": 0.046, "Al": 0.055, "Sb": 0.04}, "rms_displacement_by_axis_at_298_K_Å": {"In": {"a": 0.118, "b": 0.118, "c": 0.113}, "Ga": {"a": 0.111, "b": 0.108, "c": 0.111}, "Al": {"a": 0.107, "b": 0.11, "c": 0.107}, "Sb": {"a": 0.103, "b": 0.103, "c": 0.102}}}, "ground_state": {"method": "r²SCAN+rVV10", "program": "dft", "energy_above_hull_meV_per_atom": 13, "magnetic_order": "none"}, "notes_on_the_results": {"notes": ["For the interpolation, each force constant, apart from the dipoles' part, which is summed by Ewald's method, is shared among its pair's periodic images, with weights that fall as the seventh power of their distance, and the shares are then adjusted to meet Born and Huang's conditions of rotational invariance and zero stress. That leaves the modes at the superlattice's own wavevectors as they were calculated.", "The zone's boundary is listed only where a wave doubles the cell. The softest mode there has 51% of its kinetic energy on Sb and 40% on In, and moves the atoms mostly along b.", "The dispersion's lines are in the reciprocal axes of the conventional cell, and run from Γ up to the wave that doubles the primitive cell. A point with * is interpolated, which is least sure for the lowest branches, and can make a real mode imaginary, or an imaginary one real. At ζ = 0 the longitudinal modes have their shift for that direction."]}, "run_times": {"this_property": ["r²SCAN+rVV10 single point (6 atoms, 512 k-points): 32 s on 4 vCPUs (AMD EPYC).", "r²SCAN+rVV10 single point, 113 runs: from 15 s (6 atoms, 512 k-points) to 1.8 min (24 atoms, 128 k-points) on 16 vCPUs (AMD EPYC), summing to 99 min.", "r²SCAN DFPT permittivity and Born charges with their ground state (6 atoms, 200 k-points, further k-points of its own for the field's response): 41 s on 16 vCPUs (AMD EPYC).", "phonopy, phonon spectrum and thermal properties from given force constants (6 atoms): 2 s on 4 vCPUs (AMD EPYC).", "phonopy, phonon spectrum and thermal properties from given force constants (6 atoms): 9 s on 1 vCPU (Intel Xeon).", "phonopy, phonon density of states from given force constants (6 atoms): 4 s on 1 vCPU (Intel Xeon).", "phonopy, phonon dispersion from given force constants (6 atoms): 1 s on 1 vCPU (Intel Xeon).", "Together these used 27 vCPU-hours."]}}